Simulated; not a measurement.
{"step": "BBr* + H* → HBr* + B*", "face": "Mo(111)", "about": "Part of a network of reactions for the thermal atomic layer deposition of Mo on itself. The slab was cut from the crystal at rev-vdW-DF2's lattice (a = 3.149 Å), and is 9.7 Å thick, with its lowest 50% of atoms held. In rev-vdW-DF2 its surface energy is 8% above that of the lowest face that was tried, (110). In rev-vdW-DF2's tests of this slab with Cl, CO and an adatom, a finer k-mesh than the energies' moved an energy of adsorption by up to 0.03 eV (1.5%), a wider cell (where the site was the same) by 0.010 eV (0.6%), and more held layers by 0.06 eV (3.7%), where the percentages are of those energies' mean size.", "method": "Plane-wave PAW DFT in our DFT code. rev-vdW-DF2 made the structures and vibrations, from starts that learned potentials proposed, and r²SCAN+rVV10, optB88-vdW and RPBE are single points on those structures. optB88-vdW is close kin to rev-vdW-DF2, so their agreement shows little, and RPBE has no dispersion, so it binds large fragments too weakly. A star marks what is adsorbed. Each fragment is alone in its cell on a clean face, where a film that grows is crowded and rough. Energies are electronic, with no zero-point energy unless they say so. The slab is Mo84, with its lowest 42 atoms held, in a cell of 1.20 nm² by 27.5 Å, with a dipole correction. Its k-mesh is 2×2 shifted for structures and 3×3 shifted for energies, which are extrapolated from a Gaussian smearing of 0.2 eV. Each energy had a search for lower electronic states. rev-vdW-DF2's also tested for a magnet, and the other methods have spin only where it found one. Reactants and products are each at their lowest found, and apart, from runs that aren't among those timed here.", "search": "The learned potential PET-MAD began 36 scans and 80 guesses with the bonds half made, and refined the lowest.", "known_errors": ["Against 9 binding energies of H, O and small molecules on Ru, Rh and Ir, derived from measurements, the mean absolute error was 0.33 eV (29% of the mean size) in rev-vdW-DF2, 0.49 (43%) in r²SCAN+rVV10, 0.33 (29%) in optB88-vdW and 0.29 (25%) in RPBE. In rev-vdW-DF2, all of them were too strong. RPBE's error is mostly that of NH₃ and two alkanes, which it binds too weakly or not at all. In rev-vdW-DF2, 7 differences between them of over 0.2 eV (0.61 on average) were 25% off, and 100% had the right sign. So rev-vdW-DF2 missed our pass mark (0.2 eV and 25%, with differences under 50% off and 85% right in sign). Trends between faces are barely tested. No measured case had a halogen, a precursor or a large ligand, or was on Mo or a compound.", "A random 162 steps were searched again on PET-MAD alone, about three times as hard and from another seed. In rev-vdW-DF2 its top was over 0.1 eV lower (about 14% of a typical barrier) in 24, and that much higher in 11. Only 10 of the lower ones were converged saddles that lead to the products, and those were at most 0.5 eV lower.", "As a test of the program alone, VASP made r²SCAN+rVV10 single points on the same structures for 1099 steps of smaller fragments without spin. Its barriers differed from our DFT code's by a mean 0.004 eV (0.6% of their mean size), and by at most 0.03."], "outcome": "Its barrier is unknown, which doesn't show that the step is slow. The search with the potential found no path from these reactants to these products.", "notes": ["BBr* has no energy, as it relaxed to B* + Br*."], "run_times": ["a search for a fragment's poses with the learned potential PET-MAD (86 atoms): 215 s on 16 vCPUs (Intel Xeon).", "a search for a step's saddles with the learned potential PET-MAD (87 atoms): 706 s on 16 vCPUs (AMD EPYC)."]}